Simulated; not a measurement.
{"material": "PtTe₂ on MoSeTe", "family": "stacked monolayers of transition-metal dichalcogenides", "design": {"first": "MoSeTe", "second": "PtTe2"}, "what": "The band offsets of one monolayer on another. The barrier for an electron is the second sheet's conduction edge less the first's, and for a hole the first's valence edge less the second's. Where a sheet's two faces are of different elements, the one named last faces the other sheet. A polar sheet's free structure may be given either way up. No sheet's stability was tested. Structures are Cartesian, in Å.", "method": "Each free sheet is relaxed in r²SCAN+rVV10 within its structure type, after a rough relaxation in PBEsol. Its band edges against the vacuum are HSE06's, with r²SCAN's shift by spin–orbit coupling. A slightly strained common cell, relaxed in r²SCAN+rVV10, adds the dipole that joining makes. It stands for a twisted or incommensurate stack, on which the spacing and binding depend. The sheets' mixing of states and screening of each other are left out, as are excitons, and an alloy is one ordered cell. All is in VASP, without spin polarisation.", "check_against_measurements": {"summary": "Five measured barriers for electrons, all between dichalcogenides of Mo, W or Pt, were missed by 0.07 eV on average, and the difference between two that share a sheet by 0.13 eV, against 0.29 for predicting no change. Three are differences of excitons' energies that neglect their binding, so are probably too small (Baranowski 2017, Catanzaro 2023, Zhao 2024), one is converted from a valence offset (Li 2021, with Goryca 2019's gaps), and the only one from tunnelling spectra was missed by 0.26 eV (Zhang 2025). No polar sheet, no sheet of Zr, Hf or Pd, and no gap or binding energy was checked.", "properties": {"barrier for electrons": {"bar": "missed, with only five measured junctions and four independent changes, where it asks for six of each (their error in a change was 0.13 eV, against 0.29 for predicting none)", "least_change_taken_as_resolved": "0.3 eV"}}, "failed": {"barrier for holes": "an error in a change of 1.12 eV, against a bar of 0.35 and 1.07 for predicting no change, mostly through three doubtful measurements among nine"}}, "first": {"name": "MoSeTe", "formula": "MoTeSe", "structure_type": "trigonal prisms, like MoS₂", "edges_against_the_facing_vacuum_eV": {"r2SCAN": {"valence": -4.926, "conduction": -3.547}, "HSE06": {"valence": -5.104, "conduction": -3.388}, "HSE06_with_spin_orbit_shift": {"valence": -4.988, "conduction": -3.395}}, "edges_in_this_cell's_zone": ["K", "K"], "gap_eV": 1.592, "least_direct_gap_eV": 1.592, "vacuum_rise_from_far_to_facing_side_eV": -0.82, "before_relaxing": {"symbols": ["Se", "Mo", "Te"], "cell": [[3.3536, 0.0, 0.0], [-1.6768, 2.904303, 0.0], [0.0, 0.0, 17.613473]], "positions": [[-0.0, 1.936202, 7.0], [0.0, 0.0, 8.674731], [-0.0, 1.936202, 10.613473]]}, "relaxed": {"symbols": ["Se", "Mo", "Te"], "cell": [[3.423682, 0.0, 0.0], [-1.711841, 2.964995, 0.0], [0.0, 0.0, 17.458476]], "positions": [[-0.0, 1.976664, 7.0], [-0.0, 0.0, 8.606471], [-0.0, 1.976664, 10.458476]]}}, "second": {"name": "PtTe2", "formula": "PtTe2", "structure_type": "octahedra, like CdI₂", "edges_against_the_facing_vacuum_eV": {"r2SCAN": {"valence": -4.886, "conduction": -4.085}, "HSE06": {"valence": -4.987, "conduction": -3.945}, "HSE06_with_spin_orbit_shift": {"valence": -4.587, "conduction": -3.94}}, "edges_in_this_cell's_zone": ["Γ", "0.79 Å⁻¹ from Γ"], "gap_eV": 0.646, "least_direct_gap_eV": 1.376, "vacuum_rise_from_far_to_facing_side_eV": 0.0, "before_relaxing": {"symbols": ["Te", "Pt", "Te"], "cell": [[3.9182, 0.0, 0.0], [-1.9591, 3.393261, 0.0], [0.0, 0.0, 17.092035]], "positions": [[0.0, 2.262174, 7.0], [0.0, 0.0, 8.546017], [1.9591, 1.131087, 10.092035]]}, "relaxed": {"symbols": ["Te", "Pt", "Te"], "cell": [[3.96068, 0.0, 0.0], [-1.98034, 3.43005, 0.0], [0.0, 0.0, 16.809308]], "positions": [[-0.0, 2.2867, 7.0], [-0.0, 0.0, 8.404654], [1.98034, 1.14335, 9.809308]]}}, "alignment": "type I, with both carriers lowest in PtTe₂", "barriers_from_first_into_second_eV": {"electron": -0.412, "hole": -0.534}, "stack": {"principal_strains": [[0.0009, 0.0009], [-0.0009, -0.0009]], "spacing_A": 3.849, "rigid_binding_meV_per_A2": 15.48, "rise_of_second_sheet_by_the_dipole_eV": 0.133, "before_relaxing": {"symbols": ["Se", "Mo", "Te", "Se", "Mo", "Te", "Se", "Mo", "Te", "Se", "Mo", "Te", "Te", "Pt", "Te", "Te", "Pt", "Te", "Te", "Pt", "Te"], "cell": [[6.853735, 0.0, 0.0], [-3.426867, 5.935508, 0.0], [0.0, 0.0, 23.849784]], "positions": [[0.0, 1.978503, 7.0], [0.0, 0.0, 8.606471], [0.0, 1.978503, 10.458476], [-1.713433, 4.946257, 7.0], [-1.713433, 2.967754, 8.606471], [-1.713433, 4.946257, 10.458476], [3.426867, 1.978503, 7.0], [3.426867, 0.0, 8.606471], [3.426867, 1.978503, 10.458476], [1.713434, 4.946257, 7.0], [1.713434, 2.967754, 8.606471], [1.713434, 4.946257, 10.458476], [2.594578, 0.17, 16.849784], [3.736867, 2.148503, 15.44513], [1.452289, 2.148503, 14.040476], [-0.832289, 2.148503, 16.849784], [0.31, 4.127005, 15.44513], [-1.974578, 4.127005, 14.040476], [2.594578, 4.127005, 16.849784], [0.31, 0.17, 15.44513], [4.879156, 0.17, 14.040476]]}, "relaxed": {"symbols": ["Se", "Mo", "Te", "Se", "Mo", "Te", "Se", "Mo", "Te", "Se", "Mo", "Te", "Te", "Pt", "Te", "Te", "Pt", "Te", "Te", "Pt", "Te"], "cell": [[6.853735, 0.0, 0.0], [-3.426867, 5.935508, 0.0], [0.0, 0.0, 24.122364]], "positions": [[-0.00043, 1.978473, 7.00029], [-0.000642, 0.000347, 8.604697], [-0.003466, 1.978797, 10.459373], [-1.713294, 4.946797, 7.0], [-1.713521, 2.968539, 8.605894], [-1.711568, 4.950994, 10.452815], [3.427107, 1.978615, 7.000656], [3.428125, 0.000514, 8.605302], [3.427909, 1.979187, 10.463517], [1.71359, 4.945774, 7.000098], [1.713032, 2.966328, 8.606113], [1.71425, 4.940905, 10.456694], [2.594011, 0.168947, 17.122364], [3.736698, 2.14825, 15.717876], [1.457097, 2.149874, 14.304966], [-0.831576, 2.148416, 17.121516], [0.310053, 4.126556, 15.712811], [-1.976607, 4.120093, 14.309996], [2.594294, 4.127773, 17.122039], [0.309823, 0.170326, 15.710984], [4.87632, 0.175567, 14.306959]]}}, "run_times": ["r²SCAN+rVV10 relaxation of a free sheet in VASP, on 9×9 k-points (3 atoms): 276 s on 16 vCPUs (Intel Xeon).", "r²SCAN and HSE06 bands of a free sheet in VASP, on 18×18 k-points (3 atoms): 312 s on 16 vCPUs (Intel Xeon).", "r²SCAN bands of a free sheet with spin–orbit coupling in VASP, on 36×36 k-points (3 atoms): 416 s on 16 vCPUs (Intel Xeon).", "r²SCAN+rVV10 relaxation of a free sheet in VASP, on 8×8 k-points (3 atoms): 242 s on 16 vCPUs (AMD EPYC).", "r²SCAN and HSE06 bands of a free sheet in VASP, on 12×12 k-points (3 atoms): 158 s on 16 vCPUs (Intel Xeon).", "r²SCAN bands of a free sheet with spin–orbit coupling in VASP, on 24×24 k-points (3 atoms): 163 s on 16 vCPUs (Intel Xeon).", "r²SCAN+rVV10 search for the stack's spacing in VASP, on 3×3 k-points (21 atoms): 691 s on 16 vCPUs (AMD EPYC).", "r²SCAN+rVV10 relaxation of the stack in VASP, on 3×3 k-points (21 atoms): 471 s on 16 vCPUs (AMD EPYC).", "r²SCAN+rVV10 energy and dipole of the stack in VASP, on 3×3 k-points (21 atoms): 254 s on 16 vCPUs (AMD EPYC).", "r²SCAN+rVV10 energy and dipole of the stack's lower sheet in VASP, on 3×3 k-points (12 atoms): 186 s on 16 vCPUs (AMD EPYC).", "r²SCAN+rVV10 energy and dipole of the stack's upper sheet in VASP, on 3×3 k-points (9 atoms): 142 s on 16 vCPUs (AMD EPYC)."]}